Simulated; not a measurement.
{"step": "BHN(C(CH3)(NCH3))(CH3)* → Me-amd* + BH*", "abbreviations": {"Me-amd": "N,N'-dimethylacetamidinate, C4H9N2"}, "face": "Ir(111)", "about": "Part of a network of reactions for the thermal atomic layer deposition of Ir on itself. The slab was cut from the crystal at rev-vdW-DF2's lattice (a = 3.859 Å), and is 11.1 Å thick, with its lowest 67% of atoms held. In rev-vdW-DF2's tests of this slab with Cl, CO and an adatom, a finer k-mesh than the energies' moved an energy of adsorption by up to 0.02 eV (1.0%), a wider cell (where the site was the same) by 0.05 eV (2.3%), and more held layers by 0.06 eV (2.9%), where the percentages are of those energies' mean size.", "method": "Plane-wave PAW DFT in our DFT code. rev-vdW-DF2 made the structures and vibrations, from starts that learned potentials proposed, and r²SCAN+rVV10, optB88-vdW and RPBE are single points on those structures. optB88-vdW is close kin to rev-vdW-DF2, so their agreement shows little, and RPBE has no dispersion, so it binds large fragments too weakly. A star marks what is adsorbed. Each fragment is alone in its cell on a clean face, where a film that grows is crowded and rough. Energies are electronic, with no zero-point energy unless they say so. The slab is Ir96, with its lowest 64 atoms held, in a cell of 1.03 nm² by 30 Å, with a dipole correction. Its k-mesh is 2×2 shifted for structures and 3×3 shifted for energies, which are extrapolated from a Gaussian smearing of 0.2 eV. Each energy had a search for lower electronic states. rev-vdW-DF2's also tested for a magnet, and the other methods have spin only where it found one. Wavenumbers are with the slab held still, so by the reduced mass the stretch of a bond to one of its atoms is too low, by up to about half where that atom is much the lighter. Reactants and products are each at their lowest found, and apart, from runs that aren't among those timed here. Atoms count as bonded within 1.22 times the sum of their covalent radii plus 0.1 Å, and hollows of different stacking aren't told apart.", "search": "The learned potential PET-MAD began 18 scans and 40 guesses with the bonds half made, and refined the lowest, which it also tried at 24 other places. Another learned potential climbed from 32 copies of the lowest tops. DFT tried 2 of the lowest paths, and a lower one may exist. Moves between sites and conformers are taken to be faster than the step. One calculator jumped between all these structures, which is the likely cause of any warning on its trajectory's energy.", "known_errors": ["Against 15 barriers of small molecules on Ru, Rh, Ir and NiAl, derived from measurements (three are those of functionals that match molecular beams, one of them RPBE), the mean absolute error was 0.41 eV (46% of the mean size) in rev-vdW-DF2, 0.50 (55%) in r²SCAN+rVV10, 0.35 (39%) in optB88-vdW and 0.16 (18%) in RPBE. On average rev-vdW-DF2 put the 7 from the gas 0.56 eV (77%) too low, the 5 splittings on the surface 0.29 eV (31%) too low and the 3 recombinations 0.28 eV (22%) too high. In rev-vdW-DF2, 29 differences between them of over 0.2 eV (0.87 on average) were 58% off, and 86% had the right sign. So rev-vdW-DF2 missed our pass mark (0.2 eV and 25%, with differences under 50% off and 85% right in sign). RPBE met it. Trends between faces are barely tested. No measured case had a halogen, a precursor or a large ligand, or was on Mo or a silicide.", "A random 162 steps were searched again on PET-MAD alone, about three times as hard and from another seed. In rev-vdW-DF2 its top was over 0.1 eV lower (about 14% of a typical barrier) in 24, and that much higher in 11. Only 10 of the lower ones were converged saddles that lead to the products, and those were at most 0.5 eV lower.", "As a test of the program alone, VASP made r²SCAN+rVV10 single points on the same structures for 1099 steps of smaller fragments without spin. Its barriers differed from our DFT code's by a mean 0.004 eV (0.6% of their mean size), and by at most 0.03."], "outcome": "The top is a saddle that was converged on DFT's forces, with a negative curvature along its mode. DFT relaxations from its two sides gave the structures before and after it. Those could stop at 0.05 eV/Å, so either may be a shelf and no true minimum.", "top_above_the_reactants_eV": {"rev-vdW-DF2": 0.55, "r²SCAN+rVV10": 0.63, "optB88-vdW": 0.43, "RPBE": 0.29, "range": "0.34 eV, 72% of their mean size (0.20 eV without RPBE)"}, "reaction_energy_eV": {"rev-vdW-DF2": 0.0, "r²SCAN+rVV10": 0.02, "optB88-vdW": -0.13, "RPBE": -0.38, "range": "0.40 eV, 302% of their mean size (0.15 eV without RPBE)", "signs": "too near zero to tell"}, "rates": {"about": "By transition-state theory, at kT/h over the highest in free energy of the top and the two sides, with no tunnelling, diffusion or count of equivalent paths. Where two fragments meet, a constant is per site, and is to be multiplied by both coverages. The adsorbate's atoms vibrate harmonically on a rigid slab, with imaginary modes and those under 50 cm⁻¹ raised to that, which understates the entropy of what is loosely bound.", "°C": [200, 300, 400], "forward": {"rev-vdW-DF2_zero_point_change_to_the_top_eV": 0.02, "rev-vdW-DF2_prefactor_over_the_top_at_300_°C_per_s": "2.6e+14", "log10_rate_constant_per_s": {"rev-vdW-DF2": [8.2, 9.4, 10.2], "r²SCAN+rVV10": [7.4, 8.7, 9.6], "optB88-vdW": [9.5, 10.4, 11.1], "RPBE": [11.1, 11.7, 12.2], "range": [3.7, 3.0, 2.6], "range_without_RPBE": [2.1, 1.7, 1.5]}}, "backward": {"rev-vdW-DF2_zero_point_change_to_the_top_eV": -0.01, "rev-vdW-DF2_prefactor_over_the_top_at_300_°C_per_s": "1.8e+13", "log10_rate_constant_per_s": {"rev-vdW-DF2": [7.4, 8.5, 9.2], "r²SCAN+rVV10": [6.8, 8.0, 8.8], "optB88-vdW": [7.4, 8.4, 9.2], "RPBE": [6.3, 7.5, 8.4], "range": [1.1, 1.0, 0.8], "range_without_RPBE": [0.6, 0.5, 0.4]}}}, "in_rev-vdW-DF2": {"apart": {"BHN(C(CH3)(NCH3))(CH3)*": "B to 3 Ir; H to 1 Ir; N to 1 Ir (×2); C to 1 Ir", "BH*": "B to 3 Ir", "Me-amd*": "N to 1 Ir (×2)"}, "along_the_path": {"before": {"eV_against_the_top_on_the_structures_mesh": -0.25, "parting_B1–N3_Å": 1.6, "bonded": "B to 3 Ir; N to 1 Ir (×2)"}, "top": {"eV_against_the_top_on_the_structures_mesh": 0.0, "parting_B1–N3_Å": 2.09, "bonded": "B to 3 Ir; N to 1 Ir (×2)"}, "after": {"eV_against_the_top_on_the_structures_mesh": -0.48, "parting_B1–N3_Å": 3.31, "bonded": "B to 3 Ir; N to 1 Ir (×2)"}}, "at_the_top": {"bonds_to_the_slab_Å": {"B1–Ir(s)": [2.08, 2.09, 2.58], "N3–Ir(s)": [2.09], "N13–Ir(s)": [2.07]}, "own_bonds_Å": {"B1–H2": 1.21, "N3–C4": 1.47, "N3–C8": 1.37, "C8–C9": 1.51, "C8–N13": 1.32, "N13–C14": 1.47}, "bader_charge_e": 0.14, "bader_charges_e": {"B1": 0.93, "N3": -1.06, "C4": 0.31, "C8": 1.01, "C9": 0.02, "N13": -1.06, "C14": 0.31}, "work_function_eV": {"clean": 5.75, "with_it": 4.15}, "d_band_centre_of_the_bonded_atoms_when_clean_eV": -2.13, "largest_move_of_a_slab_atom_Å": 0.1, "wavenumbers_cm-1": "296i 72i 48 78 99 122 133 179 225 272 280 307 395 419 475 516 546 556 577 628 818 851 966 1001 1013 1071 1076 1096 1123 1125 1319 1352 1372 1394 1402 1408 1419 1424 1432 1463 1506 2493 2905 2906 2952 2963 2966 2990 2992 3045 3076", "structure_Å": "B1 0.00 0.00 1.58; H2 -0.31 0.25 2.72; N3 1.64 -1.15 2.18; C4 2.49 -0.25 2.98; H5 3.32 -0.81 3.45; H6 2.92 0.51 2.32; H7 1.91 0.28 3.75; C8 1.10 -2.22 2.82; C9 1.07 -2.20 4.33; H10 1.04 -1.18 4.71; H11 0.20 -2.73 4.72; H12 1.97 -2.69 4.75; N13 0.58 -3.24 2.17; C14 -0.02 -4.33 2.95; H15 0.66 -4.66 3.75; H16 -0.99 -4.03 3.38; H17 -0.20 -5.19 2.29; Ir(s) 1.84 -1.05 0.10; Ir(s) 0.45 1.38 0.08; Ir(s) -0.98 -1.02 0.07; Ir(s) 0.46 -3.40 0.10"}}, "run_times": ["a search for a fragment's poses with the learned potential PET-MAD (113 atoms): 1,502 s on 16 vCPUs (Intel Xeon).", "a search for a step's saddles with the learned potential PET-MAD (113 atoms): 1,957 s on 16 vCPUs (Intel Xeon).", "rev-vdW-DF2 search for a saddle and its ends in our DFT code, with the learned potential PET-MAD choosing the steps (113 atoms): 1,262 s on 16 vCPUs (AMD EPYC).", "rev-vdW-DF2 relaxation of a slab in our DFT code (96 atoms): 58 s on 16 vCPUs (AMD EPYC).", "rev-vdW-DF2 single point on a slab in our DFT code, with a search for lower electronic states, 3 runs (96 to 113 atoms): 37 to 530 s each on 16 vCPUs (AMD EPYC).", "r²SCAN+rVV10 single point on a slab in our DFT code, with a search for lower electronic states, 2 runs (96 to 113 atoms): 249 to 276 s each on 16 vCPUs (AMD EPYC).", "optB88-vdW single point on a slab in our DFT code, with a search for lower electronic states, 2 runs (96 to 113 atoms): 70 to 112 s each on 16 vCPUs (AMD EPYC, Intel Xeon).", "RPBE single point on a slab in our DFT code, with a search for lower electronic states, 2 runs (96 to 113 atoms): 52 to 74 s each on 16 vCPUs (AMD EPYC).", "searches for saddles and their ends with a learned potential, and not DFT (113 atoms): 32 s on one shared H100.", "rev-vdW-DF2 force constants of an adsorbate by finite differences in our DFT code, 3 runs (113 atoms): 892 to 1,876 s each on 16 vCPUs (AMD EPYC, Intel Xeon)."]}